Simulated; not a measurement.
{"formula": "CaZnPb", "space_group": "P6_3mc", "property": "Seebeck coefficient against doping and temperature", "of": {"carriers": "holes"}, "method": {"name": "Boltzmann equation at a constant relaxation time, on HSE06's bands with spin–orbit coupling, as our own script fitted them to its levels and r²SCAN's", "program": "The DFT code and BoltzTraP2 26.3.1", "known_error": "In our tests on five undoped semimetals at 300 K, it had the wrong sign in two, and missed the measured coefficients by 8 to 79 μV/K, while it gave another, Fe₂VAl, a false gap of about 1 eV. In later tests with the DFT code on ScAs and WSi₂, whose bands overlap by over 1 eV, it had the right signs, and missed their small coefficients by up to 7 μV/K. Our only test on a doped crystal whose bands overlap by over 0.1 eV in r²SCAN was Cu₃SbSe₄, which is really a semiconductor, and there it missed measured coefficients by up to 370 μV/K."}, "notes": ["BoltzTraP2 interpolated the bands from 607 k-points that symmetry leaves distinct, and misses further points near the edges by about 5 meV.", "Each mass is that of one parabolic band with as many holes and the same conductivity or Seebeck coefficient. Those are of the holes alone, and count the undoped crystal's own among them.", "The values without an axis are for grains of all orientations side by side.", "While one sign of carrier conducts, the coefficient depends on how the relaxation time changes with energy, and not on its length. The second set of values has scattering in proportion to the density of states, which in doped crystals missed measurements by more, nearly always falling short, and sometimes had the wrong sign. Among undoped semimetals it had the measured sign in CoSi, NbP, NbAs, TaAs and ScAs, but on r²SCAN's bands not in Fe₂VAl.", "Doping only moves the Fermi level in the static crystal's bands, which is crude at 10²¹ per cm³. Phonon drag and polarons are left out, and whether the crystal can be so doped or so heated isn't calculated."], "caution": "Some of these results are doubtful; see the notes after them.", "structure": {"cell": {"a": 4.726, "c": 7.691}, "sites": [["Ca", "2a", 0, 0, 0], ["Zn", "2b", "1/3", "2/3", 0.1861], ["Pb", "2b", "1/3", "2/3", 0.7822]], "relaxed_in": "r²SCAN", "starting_structure": "a calculated one from the Materials Cloud three-dimensional crystals database, as copied in the data set Massive Atomic Diversity"}, "values": {"net_doping_per_cm3": [1e+18, 1e+19, 1e+20, 1e+21], "seebeck_coefficient_microvolt_per_K": {"300 K": [-22, -22, -19, 11], "600 K": [-42, -42, -38, 21], "900 K": [-55, -55, -50, 26]}, "seebeck_coefficient_with_scattering_by_density_of_states_microvolt_per_K": {"300 K": [2, 2, 2, -3], "600 K": [5, 5, 9, -1], "900 K": [9, 10, 14, 4]}, "seebeck_coefficient_by_axis_microvolt_per_K": {"a": {"300 K": [-28, -28, -25, 10], "600 K": [-52, -52, -49, 18], "900 K": [-69, -68, -64, 19]}, "c": {"300 K": [2, 2, 4, 13], "600 K": [3, 4, 8, 26], "900 K": [5, 5, 11, 38]}}, "conductivity_over_relaxation_time_1e18_per_ohm_m_s": {"300 K": [65, 65, 61, 65], "600 K": [68, 68, 63, 65], "900 K": [72, 71, 68, 66]}, "conductivity_over_relaxation_time_by_axis_1e18_per_ohm_m_s": {"a": {"300 K": [80, 80, 73, 65], "600 K": [84, 83, 77, 65], "900 K": [88, 87, 82, 66]}, "c": {"300 K": [35, 35, 35, 66], "600 K": [37, 37, 37, 65], "900 K": [39, 40, 40, 65]}}, "undoped_seebeck_coefficient_microvolt_per_K": {"300 K": -23, "600 K": -42, "900 K": -55}, "undoped_seebeck_coefficient_with_scattering_by_density_of_states_microvolt_per_K": {"300 K": 2, "600 K": 5, "900 K": 9}, "undoped_seebeck_coefficient_by_axis_microvolt_per_K": {"a": {"300 K": -28, "600 K": -52, "900 K": -69}, "c": {"300 K": 2, "600 K": 3, "900 K": 4}}, "undoped_conductivity_over_relaxation_time_1e18_per_ohm_m_s": {"300 K": 65, "600 K": 68, "900 K": 72}, "undoped_conductivity_over_relaxation_time_by_axis_1e18_per_ohm_m_s": {"a": {"300 K": 81, "600 K": 84, "900 K": 88}, "c": {"300 K": 35, "600 K": 37, "900 K": 39}}, "undoped_carriers_of_each_sign_per_cm3": {"300 K": 3.4e+20, "600 K": 3.6e+20, "900 K": 3.9e+20}, "fermi_level_below_the_valence_band_top_eV": {"300 K": [0.39, 0.39, 0.41, 0.77], "600 K": [0.4, 0.4, 0.42, 0.76], "900 K": [0.41, 0.42, 0.44, 0.75]}, "conductivity_mass_in_electron_masses": {"300 K": [0.33, 0.33, 0.34, 0.43], "600 K": [0.33, 0.33, 0.34, 0.44], "900 K": [0.33, 0.33, 0.34, 0.44]}, "seebeck_mass_in_electron_masses": {"300 K": [0.21, 0.22, 0.28, 0.37], "600 K": [0.24, 0.25, 0.27, 0.39], "900 K": [0.28, 0.28, 0.29, 0.4]}, "highest_power_factor_over_relaxation_time_1e10_W_per_m_K2_s": {"300 K": 0.88, "600 K": 2.9, "900 K": 4.3}, "doping_at_that_power_factor_per_cm3": {"300 K": 9e+20, "600 K": 1e+21, "900 K": 1e+21}, "seebeck_coefficient_at_that_power_factor_microvolt_per_K": {"300 K": 12, "600 K": 21, "900 K": 26}, "overlap_of_these_bands_eV": 0.61}, "ground_state": {"method": "r²SCAN", "program": "dft", "energy_above_hull_meV_per_atom": 0, "magnetic_order": "none"}, "notes_on_the_results": {"notes": ["The bands are r²SCAN's, corrected by a fit to HSE06's own levels at 56 k-points. Near the edges the fit misses a point that is left out of it by about 12 meV, on average.", "The bands have an overlap of 0.61 eV, against an overlap of 0.49 eV in r²SCAN with spin–orbit coupling. A narrow gap or an overlap can change much with the method, and these results with it.", "Within 0.3 eV of their top, the valence bands have maxima at a point near k = (0.06, 0, 0.1) (one valley, in one spin–orbit branch). Here k is in the reciprocal axes of the conventional cell. Valleys with a barrier of under 15 meV between them count as one. Where the coupling parts the spins, a valley that is named for a point may lie beside it.", "If the real crystal has a gap, even HSE06 may leave it too narrow or closed, since the structure was relaxed without one, which can move the bonds that set it.", "The undoped crystal's own electrons and holes change the coefficient by 10 μV/K or more up to 10²⁰ per cm³ at 300 K, up to 10²⁰ at 600 K and up to 10²⁰ at 900 K, and the second set's often at heavier doping and lower temperature too. Those values, of which some even have their sign reversed, hang on the overlap, and on giving electrons and holes the same relaxation time.", "The undoped values hang on the overlap, and the coefficient above all on the assumption that electrons and holes have the same relaxation time. At 300, 600 and 900 K the two sets disagree even in its sign, so the bands alone don't settle it.", "The highest power factor is sought among the dopings of 10¹⁷ to 10²¹ per cm³ that give the coefficient the carriers' own sign, and leave the Fermi level within 0.5 eV of the overlap. At 600 and 900 K it is still rising at one of those limits. At 300, 600 and 900 K its coefficient is under 100 μV/K in size, so the carriers' own conduction of heat would leave a poor thermoelectric.", "The remaining notes are on the crystal's structure and ground state.", "Learned potentials relaxed some other structures of this formula and put them higher, and DFT didn't calculate them, so one may still be lower.", "Spin–orbit coupling takes the ground state's density of states at the Fermi level from 0.10 to 0.13 per eV per atom."]}, "run_times": {"this_property": ["r²SCAN+SOC single point with band energies, 9 runs (6 atoms, 486 k-points): from 11 s (bands at 8 k-points) to 41 s (bands at 121 k-points) on 16 vCPUs (AMD EPYC), summing to 3.4 min.", "Gaussian-process model of a hybrid's correction to the bands, 4 runs: 1 to 3 s each on 4 vCPUs (AMD EPYC), summing to 9 s.", "HSE06+SOC single point with band energies, 3 runs (6 atoms, 48 k-points, light settings): from 1.9 min (bands at 15 k-points) to 2.1 min (bands at 18 k-points) on 16 vCPUs (AMD EPYC), summing to 6.0 min.", "BoltzTraP2, band interpolation and Boltzmann transport (6 atoms, 16 bands, 607 irreducible k-points): 35 s on 4 vCPUs (AMD EPYC).", "BoltzTraP2, band interpolation and search for valleys (6 atoms, 16 bands, 607 irreducible k-points): 27 s on 4 vCPUs (AMD EPYC).", "Together these used 2.6 vCPU-hours."]}}